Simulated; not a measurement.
{"material": "amorphous Ti₀.₆P₀.₄O₂.₂ on GaN", "family": "amorphous insulators on GaN and silicon carbide", "design": {"channel": "GaN", "host": "Ti", "guest": "P", "share": 0.4, "nitrogen": 0}, "what": "one periodic stack of amorphous Ti₀.₆P₀.₄O₂.₂ and GaN(0001), with two interfaces", "formula": "Ga120Ti21H18N120O86P14", "method": "Quenched from the melt with the learned potential PET-MAD, and partly relaxed in r²SCAN with the channel's inner planes held. The barriers use this stack's line-up, HSE06 edges for the channel, and dielectric-dependent PBE0 edges for the vibrating glass. The channel is two mirrored halves, whose backs are capped with hydrogen and face each other across a gap.", "check_against_measurements": {"summary": "Barriers for holes were compared with 18 photoemission values from three groups, mostly of simple oxides on GaN. A change of insulator within one group's values was 0.63 eV off, against 1.03 eV for predicting no change, but among the metal oxides alone it was hardly better than predicting no change. Barriers for electrons failed the same check (1.6 eV off, no better than no change), and oxynitrides, the interface's own dipole and the other properties are unchecked.", "properties": {"barrier for holes": {"bar": "missed, with an error in a change of 0.63 eV, where 0.5 was allowed and predicting no change gives 1.03", "least_change_taken_as_resolved": "0.65 eV"}}, "failed": {"barrier for electrons": "an error in a change of 1.63 eV, against a bar of 0.50 and 1.60 for predicting no change"}}, "known_limit": "Against 12 measured cases on GaN and SiC, ten of this method's conduction edges were within about 0.8 eV, as often high as low. MgO's was about 3 eV too low, and that of an oxide of Al and Ti 1.5 eV too high. So a change in the barrier for electrons between insulators was no better than predicting none.", "caveats": ["By our own rule, a cell is partly crystallised if its cations' strongest Bragg peak is over half a perfect crystal's. Glassy ones have 0.15 to 0.4 of it, and some lie between.", "The hybrid's gaps of these glasses can miss those of real films by about 2 eV either way. Silica's is 9.9 eV against a measured 8.9 (Afanas'ev and Stesmans, 2000), and MgO's barriers on GaN are 2.3 eV for holes and 0.1 for electrons, against a measured 1.2 and 2.8 (Supardan and colleagues, 2019)."], "against_photoemission": "This very pair wasn't compared. In the check's TiO₂ on GaN, the insulator's conduction edge over the channel's valence edge is 0.53 eV above one group's measured value, and the barrier for holes is 0.34 eV above one group's measured value. This design may miss by another amount.", "quench_ps": 13.8, "partly_crystallised": false, "strongest_bragg_peak_of_the_cations": 0.196, "barriers_ev": {"electrons": 0.961, "holes": 1.803}, "r2scan_gap_at_one_k_point_ev": 2.106, "largest_force_left_ev_angstrom": 0.102, "structure_from_learned_potential": {"lattice_angstrom": [[9.567, 5.524, 0.0], [-9.567, 5.524, 0.0], [0.0, 0.0, 46.782]], "sites_fractional": [["Ga", 0.0168, 0.5033, 0.6011], ["Ga", 0.1649, 0.8397, 0.5923], ["Ga", 0.9989, 0.0051, 0.5967], ["Ga", 0.1671, 0.3492, 0.6033], ["Ga", 0.3142, 0.6513, 0.6], ["Ga", 0.3293, 0.1704, 0.5986], ["Ga", 0.5026, 0.4981, 0.5994], ["Ga", 0.6628, 0.8264, 0.6002], ["Ga", 0.4992, 0.9967, 0.6019], ["Ga", 0.6634, 0.3294, 0.6002], ["Ga", 0.8385, 0.6618, 0.6009], ["Ga", 0.8331, 0.1683, 0.6016], ["N", 0.1646, 0.6764, 0.5835], ["N", 0.3363, 0.004, 0.5867], ["N", 0.1656, 0.1726, 0.5847], ["N", 0.3388, 0.4996, 0.5858], ["N", 0.4909, 0.8243, 0.5883], ["N", 0.4992, 0.3307, 0.5851], ["N", 0.6729, 0.6642, 0.5865], ["N", 0.8262, 0.9985, 0.5869], ["N", 0.6646, 0.1622, 0.5873], ["N", 0.8381, 0.4936, 0.5875], ["N", 0.9958, 0.8344, 0.5852], ["N", 0.9958, 0.3286, 0.5862], ["Ga", 0.1662, 0.6661, 0.5427], ["Ga", 0.3359, 0.0024, 0.5439], ["Ga", 0.1672, 0.1689, 0.5442], ["Ga", 0.3333, 0.4985, 0.5446], ["Ga", 0.4981, 0.8316, 0.5455], ["Ga", 0.5001, 0.3334, 0.544], ["Ga", 0.6674, 0.666, 0.5447], ["Ga", 0.8317, 0.0005, 0.5447], ["Ga", 0.6672, 0.1665, 0.5451], ["Ga", 0.8345, 0.4986, 0.5453], ["Ga", 0.9977, 0.8329, 0.5432], ["Ga", 1.0, 0.3321, 0.5449], ["N", 0.0, 0.5, 0.5306], ["N", 0.1667, 0.8333, 0.5306], ["N", 0.0, 0.0, 0.5306], ["N", 0.1667, 0.3333, 0.5306], ["N", 0.3333, 0.6667, 0.5306], ["N", 0.3333, 0.1667, 0.5306], ["N", 0.5, 0.5, 0.5306], ["N", 0.6667, 0.8333, 0.5306], ["N", 0.5, 0.0, 0.5306], ["N", 0.6667, 0.3333, 0.5306], ["N", 0.8333, 0.6667, 0.5306], ["N", 0.8333, 0.1667, 0.5306], ["Ga", 0.0, 0.5, 0.4887], ["Ga", 0.1667, 0.8333, 0.4887], ["Ga", 0.0, 0.0, 0.4887], ["Ga", 0.1667, 0.3333, 0.4887], ["Ga", 0.3333, 0.6667, 0.4887], ["Ga", 0.3333, 0.1667, 0.4887], ["Ga", 0.5, 0.5, 0.4887], ["Ga", 0.6667, 0.8333, 0.4887], ["Ga", 0.5, 0.0, 0.4887], ["Ga", 0.6667, 0.3333, 0.4887], ["Ga", 0.8333, 0.6667, 0.4887], ["Ga", 0.8333, 0.1667, 0.4887], ["N", 0.1667, 0.6667, 0.475], ["N", 0.3333, 1.0, 0.475], ["N", 0.1667, 0.1667, 0.475], ["N", 0.3333, 0.5, 0.475], ["N", 0.5, 0.8333, 0.475], ["N", 0.5, 0.3333, 0.475], ["N", 0.6667, 0.6667, 0.475], ["N", 0.8333, 1.0, 0.475], ["N", 0.6667, 0.1667, 0.475], ["N", 0.8333, 0.5, 0.475], ["N", 0.0, 0.8333, 0.475], ["N", 1.0, 0.3333, 0.475], ["Ga", 0.1667, 0.6667, 0.4332], ["Ga", 0.3333, 1.0, 0.4332], ["Ga", 0.1667, 0.1667, 0.4332], ["Ga", 0.3333, 0.5, 0.4332], ["Ga", 0.5, 0.8333, 0.4332], ["Ga", 0.5, 0.3333, 0.4332], ["Ga", 0.6667, 0.6667, 0.4332], ["Ga", 0.8333, 1.0, 0.4332], ["Ga", 0.6667, 0.1667, 0.4332], ["Ga", 0.8333, 0.5, 0.4332], ["Ga", 0.0, 0.8333, 0.4332], ["Ga", 1.0, 0.3333, 0.4332], ["N", 0.0, 0.5, 0.4195], ["N", 0.1667, 0.8333, 0.4195], ["N", 0.0, 0.0, 0.4195], ["N", 0.1667, 0.3333, 0.4195], ["N", 0.3333, 0.6667, 0.4195], ["N", 0.3333, 0.1667, 0.4195], ["N", 0.5, 0.5, 0.4195], ["N", 0.6667, 0.8333, 0.4195], ["N", 0.5, 0.0, 0.4195], ["N", 0.6667, 0.3333, 0.4195], ["N", 0.8333, 0.6667, 0.4195], ["N", 0.8333, 0.1667, 0.4195], ["Ga", 0.0, 0.5, 0.3777], ["Ga", 0.1667, 0.8333, 0.3777], ["Ga", 0.0, 0.0, 0.3777], ["Ga", 0.1667, 0.3333, 0.3777], ["Ga", 0.3333, 0.6667, 0.3777], ["Ga", 0.3333, 0.1667, 0.3777], ["Ga", 0.5, 0.5, 0.3777], ["Ga", 0.6667, 0.8333, 0.3777], ["Ga", 0.5, 0.0, 0.3777], ["Ga", 0.6667, 0.3333, 0.3777], ["Ga", 0.8333, 0.6667, 0.3777], ["Ga", 0.8333, 0.1667, 0.3777], ["N", 0.1667, 0.6667, 0.364], ["N", 0.3333, 1.0, 0.364], ["N", 0.1667, 0.1667, 0.364], ["N", 0.3333, 0.5, 0.364], ["N", 0.5, 0.8333, 0.364], ["N", 0.5, 0.3333, 0.364], ["N", 0.6667, 0.6667, 0.364], ["N", 0.8333, 1.0, 0.364], ["N", 0.6667, 0.1667, 0.364], ["N", 0.8333, 0.5, 0.364], ["N", 0.0, 0.8333, 0.364], ["N", 1.0, 0.3333, 0.364], ["H", 0.3333, 1.0, 0.3422], ["H", 0.1667, 0.1667, 0.3422], ["H", 0.3333, 0.5, 0.3422], ["H", 0.5, 0.8333, 0.3422], ["H", 0.6667, 0.6667, 0.3422], ["H", 0.6667, 0.1667, 0.3422], ["H", 0.8333, 0.5, 0.3422], ["H", 0.0, 0.8333, 0.3422], ["H", 1.0, 0.3333, 0.3422], ["Ga", 0.9997, 0.4985, 0.9989], ["Ga", 0.1669, 0.8342, 0.0014], ["Ga", 0.9983, 0.9938, 0.0051], ["Ga", 0.1677, 0.337, 0.0008], ["Ga", 0.3298, 0.6739, 0.0016], ["Ga", 0.335, 0.1633, 0.9994], ["Ga", 0.4964, 0.4999, 0.0008], ["Ga", 0.6623, 0.8281, 0.0021], ["Ga", 0.5062, 0.0026, 0.0008], ["Ga", 0.6639, 0.3398, 0.9966], ["Ga", 0.8317, 0.6715, 0.0015], ["Ga", 0.8398, 0.1728, 0.9969], ["N", 0.1596, 0.6656, 0.0147], ["N", 0.3375, 0.9991, 0.0141], ["N", 0.1668, 0.165, 0.0126], ["N", 0.3326, 0.5066, 0.0138], ["N", 0.501, 0.835, 0.015], ["N", 0.4959, 0.3308, 0.0136], ["N", 0.6631, 0.6629, 0.0155], ["N", 0.8322, 0.0004, 0.0124], ["N", 0.672, 0.1742, 0.0112], ["N", 0.8328, 0.5026, 0.0119], ["N", 0.9999, 0.8315, 0.0165], ["N", 0.0001, 0.3336, 0.0147], ["Ga", 0.1649, 0.6658, 0.0558], ["Ga", 0.3341, 0.9999, 0.0555], ["Ga", 0.1682, 0.1676, 0.0556], ["Ga", 0.3337, 0.5014, 0.0555], ["Ga", 0.4998, 0.8334, 0.0562], ["Ga", 0.5002, 0.3329, 0.0551], ["Ga", 0.6662, 0.6656, 0.0563], ["Ga", 0.8324, 0.001, 0.0554], ["Ga", 0.6683, 0.1689, 0.0541], ["Ga", 0.8334, 0.4998, 0.0544], ["Ga", 0.0, 0.8321, 0.0571], ["Ga", 0.9996, 0.3335, 0.0554], ["N", 0.0, 0.5, 0.0692], ["N", 0.1667, 0.8333, 0.0692], ["N", 0.0, 0.0, 0.0692], ["N", 0.1667, 0.3333, 0.0692], ["N", 0.3333, 0.6667, 0.0692], ["N", 0.3333, 0.1667, 0.0692], ["N", 0.5, 0.5, 0.0692], ["N", 0.6667, 0.8333, 0.0692], ["N", 0.5, 0.0, 0.0692], ["N", 0.6667, 0.3333, 0.0692], ["N", 0.8333, 0.6667, 0.0692], ["N", 0.8333, 0.1667, 0.0692], ["Ga", 0.0, 0.5, 0.111], ["Ga", 0.1667, 0.8333, 0.111], ["Ga", 0.0, 0.0, 0.111], ["Ga", 0.1667, 0.3333, 0.111], ["Ga", 0.3333, 0.6667, 0.111], ["Ga", 0.3333, 0.1667, 0.111], ["Ga", 0.5, 0.5, 0.111], ["Ga", 0.6667, 0.8333, 0.111], ["Ga", 0.5, 0.0, 0.111], ["Ga", 0.6667, 0.3333, 0.111], ["Ga", 0.8333, 0.6667, 0.111], ["Ga", 0.8333, 0.1667, 0.111], ["N", 0.1667, 0.6667, 0.1247], ["N", 0.3333, 1.0, 0.1247], ["N", 0.1667, 0.1667, 0.1247], ["N", 0.3333, 0.5, 0.1247], ["N", 0.5, 0.8333, 0.1247], ["N", 0.5, 0.3333, 0.1247], ["N", 0.6667, 0.6667, 0.1247], ["N", 0.8333, 1.0, 0.1247], ["N", 0.6667, 0.1667, 0.1247], ["N", 0.8333, 0.5, 0.1247], ["N", 0.0, 0.8333, 0.1247], ["N", 1.0, 0.3333, 0.1247], ["Ga", 0.1667, 0.6667, 0.1665], ["Ga", 0.3333, 1.0, 0.1665], ["Ga", 0.1667, 0.1667, 0.1665], ["Ga", 0.3333, 0.5, 0.1665], ["Ga", 0.5, 0.8333, 0.1665], ["Ga", 0.5, 0.3333, 0.1665], ["Ga", 0.6667, 0.6667, 0.1665], ["Ga", 0.8333, 1.0, 0.1665], ["Ga", 0.6667, 0.1667, 0.1665], ["Ga", 0.8333, 0.5, 0.1665], ["Ga", 0.0, 0.8333, 0.1665], ["Ga", 1.0, 0.3333, 0.1665], ["N", 0.0, 0.5, 0.1802], ["N", 0.1667, 0.8333, 0.1802], ["N", 0.0, 0.0, 0.1802], ["N", 0.1667, 0.3333, 0.1802], ["N", 0.3333, 0.6667, 0.1802], ["N", 0.3333, 0.1667, 0.1802], ["N", 0.5, 0.5, 0.1802], ["N", 0.6667, 0.8333, 0.1802], ["N", 0.5, 0.0, 0.1802], ["N", 0.6667, 0.3333, 0.1802], ["N", 0.8333, 0.6667, 0.1802], ["N", 0.8333, 0.1667, 0.1802], ["Ga", 0.0, 0.5, 0.2221], ["Ga", 0.1667, 0.8333, 0.2221], ["Ga", 0.0, 0.0, 0.2221], ["Ga", 0.1667, 0.3333, 0.2221], ["Ga", 0.3333, 0.6667, 0.2221], ["Ga", 0.3333, 0.1667, 0.2221], ["Ga", 0.5, 0.5, 0.2221], ["Ga", 0.6667, 0.8333, 0.2221], ["Ga", 0.5, 0.0, 0.2221], ["Ga", 0.6667, 0.3333, 0.2221], ["Ga", 0.8333, 0.6667, 0.2221], ["Ga", 0.8333, 0.1667, 0.2221], ["N", 0.1667, 0.6667, 0.2357], ["N", 0.3333, 1.0, 0.2357], ["N", 0.1667, 0.1667, 0.2357], ["N", 0.3333, 0.5, 0.2357], ["N", 0.5, 0.8333, 0.2357], ["N", 0.5, 0.3333, 0.2357], ["N", 0.6667, 0.6667, 0.2357], ["N", 0.8333, 1.0, 0.2357], ["N", 0.6667, 0.1667, 0.2357], ["N", 0.8333, 0.5, 0.2357], ["N", 0.0, 0.8333, 0.2357], ["N", 1.0, 0.3333, 0.2357], ["H", 0.3333, 1.0, 0.2576], ["H", 0.1667, 0.1667, 0.2576], ["H", 0.3333, 0.5, 0.2576], ["H", 0.5, 0.8333, 0.2576], ["H", 0.6667, 0.6667, 0.2576], ["H", 0.6667, 0.1667, 0.2576], ["H", 0.8333, 0.5, 0.2576], ["H", 0.0, 0.8333, 0.2576], ["H", 1.0, 0.3333, 0.2576], ["O", 0.289, 0.2142, 0.7501], ["O", 0.4413, 0.8573, 0.7491], ["O", 0.4545, 0.6027, 0.6829], ["Ti", 0.3245, 0.525, 0.71], ["O", 0.8018, 0.4186, 0.8522], ["O", 0.6234, 0.6519, 0.785], ["O", 0.2038, 0.3319, 0.713], ["Ti", 0.5719, 0.447, 0.9349], ["O", 0.6937, 0.1917, 0.6796], ["Ti", 0.6233, 0.7643, 0.6748], ["O", 0.3623, 0.0226, 0.7638], ["O", 0.3908, 0.3389, 0.9144], ["P", 0.4021, 0.8633, 0.9455], ["P", 0.4786, 0.0107, 0.7495], ["O", 0.8874, 0.1985, 0.959], ["O", 0.5434, 0.9632, 0.8501], ["O", 0.8344, 0.9216, 0.9319], ["P", 0.7469, 0.7764, 0.9461], ["O", 0.5386, 0.8116, 0.799], ["Ti", 0.8708, 0.7954, 0.8499], ["O", 0.1341, 0.1211, 0.6798], ["O", 0.2134, 0.218, 0.8103], ["O", 0.4245, 0.2859, 0.6922], ["P", 0.7023, 0.4542, 0.8694], ["O", 0.0899, 0.3491, 0.8222], ["Ti", 0.7397, 0.0033, 0.8452], ["O", 0.8626, 0.8036, 0.8083], ["O", 0.5254, 0.9824, 0.9613], ["O", 0.058, 0.7835, 0.6816], ["O", 0.3189, 0.9291, 0.9309], ["O", 0.8567, 0.1919, 0.642], ["Ti", 0.9344, 0.0396, 0.9022], ["O", 0.522, 0.078, 0.7209], ["P", 0.0904, 0.6094, 0.7276], ["O", 0.4269, 0.5997, 0.7409], ["O", 0.7738, 0.0887, 0.8065], ["O", 0.9317, 0.9027, 0.8807], ["O", 0.3015, 0.87, 0.828], ["O", 0.5843, 0.8957, 0.6874], ["O", 0.7142, 0.8349, 0.8458], ["O", 0.5056, 0.4825, 0.6383], ["O", 0.3049, 0.7515, 0.967], ["O", 0.3852, 0.7016, 0.8466], ["O", 0.0162, 0.483, 0.9605], ["O", 0.2227, 0.2869, 0.8589], ["O", 0.3353, 0.1302, 0.9604], ["Ti", 0.5318, 0.762, 0.762], ["P", 0.1152, 0.2323, 0.8323], ["O", 0.8976, 0.4204, 0.6618], ["O", 0.9873, 0.0655, 0.7313], ["O", 0.064, 0.8288, 0.8453], ["Ti", 0.8468, 0.8782, 0.7305], ["O", 0.169, 0.5246, 0.6247], ["P", 0.1502, 0.14, 0.6478], ["O", 0.1331, 0.8876, 0.966], ["O", 0.1754, 0.3527, 0.9623], ["O", 0.9825, 0.1003, 0.8397], ["O", 0.7929, 0.3088, 0.7905], ["O", 0.0327, 0.5417, 0.8122], ["O", 0.0936, 0.3409, 0.762], ["O", 0.4901, 0.4903, 0.9624], ["P", 0.391, 0.8458, 0.851], ["Ti", 0.3305, 0.651, 0.895], ["O", 0.5042, 0.9963, 0.6409], ["O", 0.5977, 0.0856, 0.7734], ["Ti", 0.2635, 0.3643, 0.8981], ["O", 0.15, 0.0208, 0.921], ["O", 0.1855, 0.5727, 0.7097], ["O", 0.7016, 0.8773, 0.7468], ["O", 0.6629, 0.8037, 0.6388], ["P", 0.7788, 0.693, 0.7859], ["O", 0.1687, 0.7742, 0.7274], ["Ti", 0.0072, 0.2359, 0.7295], ["O", 0.4057, 0.5491, 0.8868], ["Ti", 0.3992, 0.2937, 0.8349], ["O", 0.9331, 0.2574, 0.6943], ["O", 0.3208, 0.8971, 0.6843], ["O", 0.0894, 0.5739, 0.7589], ["O", 0.0204, 0.0111, 0.6356], ["O", 0.6846, 0.6534, 0.9256], ["O", 0.6481, 0.3755, 0.9588], ["P", 0.2005, 0.9397, 0.8318], ["O", 0.8956, 0.6512, 0.6374], ["O", 0.7163, 0.5239, 0.6812], ["O", 0.6159, 0.3101, 0.6382], ["O", 0.2872, 0.1434, 0.6378], ["O", 0.6351, 0.7888, 0.9636], ["Ti", 0.2648, 0.1931, 0.7102], ["O", 0.8487, 0.7632, 0.9669], ["Ti", 0.1306, 0.4718, 0.7883], ["Ti", 0.8548, 0.4627, 0.8136], ["O", 0.4416, 0.7901, 0.9229], ["O", 0.2871, 0.0746, 0.8481], ["O", 0.0669, 0.227, 0.9095], ["O", 0.2039, 0.9965, 0.7141], ["O", 0.95, 0.552, 0.7136], ["O", 0.7558, 0.6095, 0.8596], ["Ti", 0.0371, 0.3493, 0.9426], ["O", 0.3137, 0.8137, 0.8793], ["O", 0.3171, 0.5699, 0.7936], ["O", 0.4533, 0.4765, 0.8288], ["O", 0.8346, 0.1714, 0.7533], ["O", 0.1857, 0.4965, 0.9103], ["Ti", 0.2987, 0.1339, 0.7813], ["O", 0.7032, 0.4419, 0.9012], ["O", 0.7828, 0.8063, 0.6965], ["O", 0.1595, 0.2787, 0.6397], ["O", 0.4534, 0.2468, 0.8025], ["O", 0.786, 0.561, 0.7944], ["O", 0.1709, 0.963, 0.8011], ["P", 0.7574, 0.1614, 0.7805], ["Ti", 0.5243, 0.0132, 0.6784], ["Ti", 0.8949, 0.5881, 0.6725], ["O", 0.8486, 0.7459, 0.7565], ["P", 0.1879, 0.8672, 0.6995], ["O", 0.5542, 0.3504, 0.8585], ["Ti", 0.4664, 0.6396, 0.8171], ["P", 0.2281, 0.9976, 0.9438], ["O", 0.8027, 0.0593, 0.8812], ["Ti", 0.5554, 0.3914, 0.6622], ["P", 0.8447, 0.2648, 0.6689]]}, "structure_after_r2scan": {"lattice_angstrom": [[9.567, 5.524, 0.0], [-9.567, 5.524, 0.0], [0.0, 0.0, 46.782]], "sites_fractional": [["Ga", 0.0176, 0.5051, 0.6017], ["Ga", 0.1655, 0.8388, 0.593], ["Ga", 0.0011, 0.0062, 0.597], ["Ga", 0.169, 0.3509, 0.6033], ["Ga", 0.3156, 0.6522, 0.6001], ["Ga", 0.3307, 0.1699, 0.598], ["Ga", 0.504, 0.4983, 0.5992], ["Ga", 0.6651, 0.8264, 0.6005], ["Ga", 0.502, 0.9973, 0.6018], ["Ga", 0.6649, 0.3297, 0.5997], ["Ga", 0.8438, 0.6631, 0.6004], ["Ga", 0.8352, 0.1692, 0.6011], ["N", 0.1657, 0.6763, 0.5834], ["N", 0.3378, 0.0031, 0.5868], ["N", 0.167, 0.1731, 0.5846], ["N", 0.3403, 0.5004, 0.5857], ["N", 0.4933, 0.8245, 0.5885], ["N", 0.5006, 0.3311, 0.585], ["N", 0.6754, 0.6646, 0.5868], ["N", 0.8281, 0.9988, 0.5871], ["N", 0.6664, 0.1628, 0.587], ["N", 0.8388, 0.4935, 0.5872], ["N", 0.9983, 0.8367, 0.585], ["N", 0.998, 0.3306, 0.5862], ["Ga", 0.1662, 0.6662, 0.5428], ["Ga", 0.3358, 0.002, 0.544], ["Ga", 0.1671, 0.169, 0.5442], ["Ga", 0.3334, 0.4986, 0.5446], ["Ga", 0.4983, 0.8315, 0.5456], ["Ga", 0.5003, 0.3336, 0.544], ["Ga", 0.6679, 0.6661, 0.5449], ["Ga", 0.832, 0.0005, 0.5448], ["Ga", 0.6673, 0.1665, 0.545], ["Ga", 0.8347, 0.4986, 0.5452], ["Ga", 0.9982, 0.8334, 0.5433], ["Ga", 0.0004, 0.3327, 0.545], ["N", 0.0, 0.5, 0.5306], ["N", 0.1667, 0.8333, 0.5306], ["N", 0.0, 0.0, 0.5306], ["N", 0.1667, 0.3333, 0.5306], ["N", 0.3333, 0.6667, 0.5306], ["N", 0.3333, 0.1667, 0.5306], ["N", 0.5, 0.5, 0.5306], ["N", 0.6667, 0.8333, 0.5306], ["N", 0.5, 0.0, 0.5306], ["N", 0.6667, 0.3333, 0.5306], ["N", 0.8333, 0.6667, 0.5306], ["N", 0.8333, 0.1667, 0.5306], ["Ga", 0.0, 0.5, 0.4887], ["Ga", 0.1667, 0.8333, 0.4887], ["Ga", 0.0, 0.0, 0.4887], ["Ga", 0.1667, 0.3333, 0.4887], ["Ga", 0.3333, 0.6667, 0.4887], ["Ga", 0.3333, 0.1667, 0.4887], ["Ga", 0.5, 0.5, 0.4887], ["Ga", 0.6667, 0.8333, 0.4887], ["Ga", 0.5, 0.0, 0.4887], ["Ga", 0.6667, 0.3333, 0.4887], ["Ga", 0.8333, 0.6667, 0.4887], ["Ga", 0.8333, 0.1667, 0.4887], ["N", 0.1667, 0.6667, 0.475], ["N", 0.3333, 1.0, 0.475], ["N", 0.1667, 0.1667, 0.475], ["N", 0.3333, 0.5, 0.475], ["N", 0.5, 0.8333, 0.475], ["N", 0.5, 0.3333, 0.475], ["N", 0.6667, 0.6667, 0.475], ["N", 0.8333, 1.0, 0.475], ["N", 0.6667, 0.1667, 0.475], ["N", 0.8333, 0.5, 0.475], ["N", 0.0, 0.8333, 0.475], ["N", 1.0, 0.3333, 0.475], ["Ga", 0.1667, 0.6667, 0.4332], ["Ga", 0.3333, 1.0, 0.4332], ["Ga", 0.1667, 0.1667, 0.4332], ["Ga", 0.3333, 0.5, 0.4332], ["Ga", 0.5, 0.8333, 0.4332], ["Ga", 0.5, 0.3333, 0.4332], ["Ga", 0.6667, 0.6667, 0.4332], ["Ga", 0.8333, 1.0, 0.4332], ["Ga", 0.6667, 0.1667, 0.4332], ["Ga", 0.8333, 0.5, 0.4332], ["Ga", 0.0, 0.8333, 0.4332], ["Ga", 1.0, 0.3333, 0.4332], ["N", 0.0, 0.5, 0.4195], ["N", 0.1667, 0.8333, 0.4195], ["N", 0.0, 0.0, 0.4195], ["N", 0.1667, 0.3333, 0.4195], ["N", 0.3333, 0.6667, 0.4195], ["N", 0.3333, 0.1667, 0.4195], ["N", 0.5, 0.5, 0.4195], ["N", 0.6667, 0.8333, 0.4195], ["N", 0.5, 0.0, 0.4195], ["N", 0.6667, 0.3333, 0.4195], ["N", 0.8333, 0.6667, 0.4195], ["N", 0.8333, 0.1667, 0.4195], ["Ga", 0.0, 0.5, 0.3777], ["Ga", 0.1667, 0.8333, 0.3777], ["Ga", 0.0, 0.0, 0.3777], ["Ga", 0.1667, 0.3333, 0.3777], ["Ga", 0.3333, 0.6667, 0.3777], ["Ga", 0.3333, 0.1667, 0.3777], ["Ga", 0.5, 0.5, 0.3777], ["Ga", 0.6667, 0.8333, 0.3777], ["Ga", 0.5, 0.0, 0.3777], ["Ga", 0.6667, 0.3333, 0.3777], ["Ga", 0.8333, 0.6667, 0.3777], ["Ga", 0.8333, 0.1667, 0.3777], ["N", 0.1667, 0.6667, 0.364], ["N", 0.3333, 1.0, 0.364], ["N", 0.1667, 0.1667, 0.364], ["N", 0.3333, 0.5, 0.364], ["N", 0.5, 0.8333, 0.364], ["N", 0.5, 0.3333, 0.364], ["N", 0.6667, 0.6667, 0.364], ["N", 0.8333, 1.0, 0.364], ["N", 0.6667, 0.1667, 0.364], ["N", 0.8333, 0.5, 0.364], ["N", 0.0, 0.8333, 0.364], ["N", 1.0, 0.3333, 0.364], ["H", 0.3333, 1.0, 0.3422], ["H", 0.1667, 0.1667, 0.3422], ["H", 0.3333, 0.5, 0.3422], ["H", 0.5, 0.8333, 0.3422], ["H", 0.6667, 0.6667, 0.3422], ["H", 0.6667, 0.1667, 0.3422], ["H", 0.8333, 0.5, 0.3422], ["H", 0.0, 0.8333, 0.3422], ["H", 1.0, 0.3333, 0.3422], ["Ga", 0.9983, 0.4972, 0.9985], ["Ga", 0.1668, 0.8347, 0.0006], ["Ga", 0.0019, 0.9945, 0.0043], ["Ga", 0.1679, 0.3379, 0.0005], ["Ga", 0.3265, 0.6753, 0.002], ["Ga", 0.3353, 0.1659, 0.9995], ["Ga", 0.4963, 0.5009, 0.0003], ["Ga", 0.6633, 0.8283, 0.0013], ["Ga", 0.5058, 0.0042, 0.0008], ["Ga", 0.6633, 0.3401, 0.9961], ["Ga", 0.8306, 0.6696, 0.0016], ["Ga", 0.8407, 0.1715, 0.9969], ["N", 0.1563, 0.6644, 0.0151], ["N", 0.3368, 0.0006, 0.0138], ["N", 0.1677, 0.1668, 0.0128], ["N", 0.3326, 0.5083, 0.0135], ["N", 0.5012, 0.8356, 0.0143], ["N", 0.4965, 0.3325, 0.0135], ["N", 0.6627, 0.6635, 0.0153], ["N", 0.8339, 0.9995, 0.0122], ["N", 0.6726, 0.1744, 0.011], ["N", 0.8317, 0.501, 0.0119], ["N", 0.9986, 0.83, 0.0162], ["N", 0.0002, 0.3333, 0.0145], ["Ga", 0.1641, 0.6657, 0.056], ["Ga", 0.3338, 0.0, 0.0554], ["Ga", 0.168, 0.1678, 0.0555], ["Ga", 0.3337, 0.5015, 0.0554], ["Ga", 0.5001, 0.8336, 0.0559], ["Ga", 0.5004, 0.3333, 0.055], ["Ga", 0.666, 0.6658, 0.0561], ["Ga", 0.8328, 0.0008, 0.0552], ["Ga", 0.6685, 0.1692, 0.0541], ["Ga", 0.8333, 0.4995, 0.0544], ["Ga", 0.9998, 0.8319, 0.0569], ["Ga", 0.9997, 0.3336, 0.0553], ["N", 0.0, 0.5, 0.0692], ["N", 0.1667, 0.8333, 0.0692], ["N", 0.0, 0.0, 0.0692], ["N", 0.1667, 0.3333, 0.0692], ["N", 0.3333, 0.6667, 0.0692], ["N", 0.3333, 0.1667, 0.0692], ["N", 0.5, 0.5, 0.0692], ["N", 0.6667, 0.8333, 0.0692], ["N", 0.5, 0.0, 0.0692], ["N", 0.6667, 0.3333, 0.0692], ["N", 0.8333, 0.6667, 0.0692], ["N", 0.8333, 0.1667, 0.0692], ["Ga", 0.0, 0.5, 0.111], ["Ga", 0.1667, 0.8333, 0.111], ["Ga", 0.0, 0.0, 0.111], ["Ga", 0.1667, 0.3333, 0.111], ["Ga", 0.3333, 0.6667, 0.111], ["Ga", 0.3333, 0.1667, 0.111], ["Ga", 0.5, 0.5, 0.111], ["Ga", 0.6667, 0.8333, 0.111], ["Ga", 0.5, 0.0, 0.111], ["Ga", 0.6667, 0.3333, 0.111], ["Ga", 0.8333, 0.6667, 0.111], ["Ga", 0.8333, 0.1667, 0.111], ["N", 0.1667, 0.6667, 0.1247], ["N", 0.3333, 1.0, 0.1247], ["N", 0.1667, 0.1667, 0.1247], ["N", 0.3333, 0.5, 0.1247], ["N", 0.5, 0.8333, 0.1247], ["N", 0.5, 0.3333, 0.1247], ["N", 0.6667, 0.6667, 0.1247], ["N", 0.8333, 1.0, 0.1247], ["N", 0.6667, 0.1667, 0.1247], ["N", 0.8333, 0.5, 0.1247], ["N", 0.0, 0.8333, 0.1247], ["N", 1.0, 0.3333, 0.1247], ["Ga", 0.1667, 0.6667, 0.1665], ["Ga", 0.3333, 1.0, 0.1665], ["Ga", 0.1667, 0.1667, 0.1665], ["Ga", 0.3333, 0.5, 0.1665], ["Ga", 0.5, 0.8333, 0.1665], ["Ga", 0.5, 0.3333, 0.1665], ["Ga", 0.6667, 0.6667, 0.1665], ["Ga", 0.8333, 1.0, 0.1665], ["Ga", 0.6667, 0.1667, 0.1665], ["Ga", 0.8333, 0.5, 0.1665], ["Ga", 0.0, 0.8333, 0.1665], ["Ga", 1.0, 0.3333, 0.1665], ["N", 0.0, 0.5, 0.1802], ["N", 0.1667, 0.8333, 0.1802], ["N", 0.0, 0.0, 0.1802], ["N", 0.1667, 0.3333, 0.1802], ["N", 0.3333, 0.6667, 0.1802], ["N", 0.3333, 0.1667, 0.1802], ["N", 0.5, 0.5, 0.1802], ["N", 0.6667, 0.8333, 0.1802], ["N", 0.5, 0.0, 0.1802], ["N", 0.6667, 0.3333, 0.1802], ["N", 0.8333, 0.6667, 0.1802], ["N", 0.8333, 0.1667, 0.1802], ["Ga", 0.0, 0.5, 0.2221], ["Ga", 0.1667, 0.8333, 0.2221], ["Ga", 0.0, 0.0, 0.2221], ["Ga", 0.1667, 0.3333, 0.2221], ["Ga", 0.3333, 0.6667, 0.2221], ["Ga", 0.3333, 0.1667, 0.2221], ["Ga", 0.5, 0.5, 0.2221], ["Ga", 0.6667, 0.8333, 0.2221], ["Ga", 0.5, 0.0, 0.2221], ["Ga", 0.6667, 0.3333, 0.2221], ["Ga", 0.8333, 0.6667, 0.2221], ["Ga", 0.8333, 0.1667, 0.2221], ["N", 0.1667, 0.6667, 0.2357], ["N", 0.3333, 1.0, 0.2357], ["N", 0.1667, 0.1667, 0.2357], ["N", 0.3333, 0.5, 0.2357], ["N", 0.5, 0.8333, 0.2357], ["N", 0.5, 0.3333, 0.2357], ["N", 0.6667, 0.6667, 0.2357], ["N", 0.8333, 1.0, 0.2357], ["N", 0.6667, 0.1667, 0.2357], ["N", 0.8333, 0.5, 0.2357], ["N", 0.0, 0.8333, 0.2357], ["N", 1.0, 0.3333, 0.2357], ["H", 0.3333, 1.0, 0.2576], ["H", 0.1667, 0.1667, 0.2576], ["H", 0.3333, 0.5, 0.2576], ["H", 0.5, 0.8333, 0.2576], ["H", 0.6667, 0.6667, 0.2576], ["H", 0.6667, 0.1667, 0.2576], ["H", 0.8333, 0.5, 0.2576], ["H", 0.0, 0.8333, 0.2576], ["H", 1.0, 0.3333, 0.2576], ["O", 0.3154, 0.2219, 0.7495], ["O", 0.5078, 0.8894, 0.7552], ["O", 0.4782, 0.6057, 0.6862], ["Ti", 0.3439, 0.5329, 0.7124], ["O", 0.7885, 0.3926, 0.8519], ["O", 0.666, 0.6534, 0.7742], ["O", 0.2273, 0.3406, 0.713], ["Ti", 0.5702, 0.4475, 0.9344], ["O", 0.7067, 0.1962, 0.6799], ["Ti", 0.6424, 0.7712, 0.6757], ["O", 0.3856, 0.0238, 0.7655], ["O", 0.3926, 0.3474, 0.9127], ["P", 0.3873, 0.869, 0.9465], ["P", 0.5099, 0.0267, 0.751], ["O", 0.8899, 0.1938, 0.9591], ["O", 0.5698, 0.9628, 0.8486], ["O", 0.8486, 0.9131, 0.9314], ["P", 0.7492, 0.7691, 0.945], ["O", 0.5531, 0.7711, 0.8016], ["Ti", 0.8918, 0.7949, 0.8482], ["O", 0.1481, 0.1277, 0.6797], ["O", 0.221, 0.224, 0.8085], ["O", 0.4399, 0.2869, 0.6913], ["P", 0.7077, 0.4514, 0.8689], ["O", 0.0864, 0.3454, 0.8215], ["Ti", 0.7744, 0.0106, 0.8445], ["O", 0.8817, 0.7838, 0.8066], ["O", 0.5148, 0.9892, 0.9607], ["O", 0.0687, 0.792, 0.6821], ["O", 0.3026, 0.9329, 0.9315], ["O", 0.8612, 0.1902, 0.6412], ["Ti", 0.9604, 0.0352, 0.9032], ["O", 0.5278, 0.0738, 0.7206], ["P", 0.0985, 0.6112, 0.727], ["O", 0.4422, 0.6112, 0.744], ["O", 0.7765, 0.0762, 0.8026], ["O", 0.9554, 0.9055, 0.8796], ["O", 0.3332, 0.901, 0.8288], ["O", 0.5972, 0.8989, 0.6879], ["O", 0.7503, 0.8438, 0.8446], ["O", 0.5085, 0.4839, 0.6382], ["O", 0.2895, 0.7674, 0.9695], ["O", 0.3707, 0.7086, 0.8486], ["O", 0.015, 0.4803, 0.9602], ["O", 0.2239, 0.2916, 0.8575], ["O", 0.336, 0.1446, 0.9596], ["Ti", 0.5773, 0.7629, 0.763], ["P", 0.1214, 0.2345, 0.8304], ["O", 0.9059, 0.4215, 0.6598], ["O", 0.02, 0.0771, 0.7299], ["O", 0.0878, 0.8343, 0.8452], ["Ti", 0.8869, 0.8862, 0.7285], ["O", 0.1718, 0.5268, 0.6249], ["P", 0.1586, 0.1441, 0.6476], ["O", 0.1258, 0.9122, 0.9676], ["O", 0.1778, 0.3537, 0.9619], ["O", 0.9904, 0.0965, 0.8362], ["O", 0.8632, 0.3235, 0.7893], ["O", 0.0323, 0.5533, 0.8156], ["O", 0.1016, 0.3473, 0.7597], ["O", 0.4903, 0.4937, 0.9618], ["P", 0.4141, 0.868, 0.8523], ["Ti", 0.3259, 0.6595, 0.8944], ["O", 0.5188, 0.0012, 0.6408], ["O", 0.6346, 0.1424, 0.7708], ["Ti", 0.2635, 0.3725, 0.897], ["O", 0.1464, 0.0358, 0.9211], ["O", 0.197, 0.5699, 0.7119], ["O", 0.7461, 0.884, 0.7461], ["O", 0.6689, 0.8018, 0.6392], ["P", 0.8147, 0.6892, 0.7807], ["O", 0.1859, 0.7761, 0.7266], ["Ti", 0.025, 0.2403, 0.7272], ["O", 0.4061, 0.5624, 0.8862], ["Ti", 0.4028, 0.2993, 0.8341], ["O", 0.9497, 0.2625, 0.6922], ["O", 0.3309, 0.8994, 0.6827], ["O", 0.0766, 0.5733, 0.7583], ["O", 0.0268, 0.0156, 0.6359], ["O", 0.6778, 0.6516, 0.9234], ["O", 0.645, 0.3733, 0.9582], ["P", 0.2185, 0.9525, 0.8318], ["O", 0.9262, 0.6588, 0.635], ["O", 0.7344, 0.5401, 0.6783], ["O", 0.6241, 0.3157, 0.638], ["O", 0.2932, 0.1452, 0.6372], ["O", 0.6453, 0.7941, 0.9625], ["Ti", 0.2816, 0.1974, 0.7098], ["O", 0.8398, 0.7354, 0.9649], ["Ti", 0.1031, 0.4609, 0.7871], ["Ti", 0.8575, 0.457, 0.8141], ["O", 0.4213, 0.7844, 0.926], ["O", 0.2929, 0.0892, 0.8482], ["O", 0.0761, 0.2352, 0.9093], ["O", 0.22, 0.0003, 0.7145], ["O", 0.9647, 0.5561, 0.7106], ["O", 0.782, 0.6067, 0.8575], ["Ti", 0.0364, 0.3453, 0.9425], ["O", 0.3488, 0.8542, 0.8812], ["O", 0.285, 0.5743, 0.7931], ["O", 0.4471, 0.4782, 0.8248], ["O", 0.8487, 0.1632, 0.7501], ["O", 0.181, 0.5024, 0.9082], ["Ti", 0.3182, 0.1371, 0.7806], ["O", 0.7057, 0.4415, 0.9007], ["O", 0.809, 0.8183, 0.6947], ["O", 0.1672, 0.2825, 0.6397], ["O", 0.4658, 0.252, 0.8031], ["O", 0.8049, 0.5475, 0.7879], ["O", 0.1862, 0.9703, 0.8009], ["P", 0.7851, 0.1692, 0.7781], ["Ti", 0.5371, 0.0167, 0.6784], ["Ti", 0.9118, 0.5952, 0.6708], ["O", 0.9062, 0.7601, 0.7539], ["P", 0.2021, 0.8715, 0.6993], ["O", 0.5561, 0.3685, 0.858], ["Ti", 0.4197, 0.6219, 0.8187], ["P", 0.2237, 0.0123, 0.9443], ["O", 0.8308, 0.0577, 0.8809], ["Ti", 0.5677, 0.4004, 0.6618], ["P", 0.8554, 0.2678, 0.668]]}, "definitions": "The barrier for holes is the channel's valence edge less the insulator's, and that for electrons is the insulator's conduction edge less the channel's. By our own rule, the glass's valence edge passes over one filled level for every 20 anions, which in oxides usually puts it 0.2 to 0.7 eV under the highest, and with nitrogen can put it further. Its conduction edge passes over up to as many empty levels that are spread over fewer than ten atoms.", "run_times": ["r²SCAN and HSE06 on the channel's crystal (4 atoms): 11 s on 16 vCPUs (Intel Xeon).", "melt, quench and vibrations of the glass with PET-MAD, 6 runs (112 atoms): 2,794 to 4,199 s each on 4 vCPUs (AMD EPYC).", "r²SCAN relaxation of the glass in the DFT code, 6 runs (112 atoms): 216 to 617 s each on 16 vCPUs (AMD EPYC, Intel Xeon).", "levels of the glass in the DFT code, once with HSE06 and twice with dielectric-dependent PBE0, 6 runs (112 atoms): 343 to 1,052 s each on 16 vCPUs (AMD EPYC, Intel Xeon).", "melt and quench of the insulator on the channel with PET-MAD, 10 runs (289 atoms): 825 to 2,296 s each on 16 vCPUs (AMD EPYC, Intel Xeon).", "r²SCAN relaxation of the stack in the DFT code, 10 runs (379 atoms): 388 to 949 s each on 16 vCPUs (AMD EPYC, Intel Xeon)."]}